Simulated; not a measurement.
{"formula": "CsLi2CeCl6", "space_group": "R-3", "property": "magnetic ordering temperature, exchange couplings and magnons", "method": {"name": "r²SCAN+U (U = 1 eV on Ce) fit to collinear orders' energies, with a classical Monte Carlo", "program": "The DFT code and UppASD 6.0.2", "known_error": "Our tests had too few crystals with such spins to give its error."}, "notes": ["These values belong to the calculated collinear order, which may well not be the real one, and another order would have others.", "The couplings are from the energies of collinear orders, with the relaxed crystal held. 10 runs were made, in cells of up to 40 atoms. The k-meshes have 12 to 18 points.", "The remaining notes are on the crystal's structure and ground state.", "In our tests on UO₂, CeO₂ and CeF₃, the gap in r²SCAN+U was about 1 to 3 eV too narrow (against the measured gaps in Chen and Kaltsoyannis, J. Phys. Chem. C 126, 11426, 2022; Lukens et al., Chemical Science, 2023; and Itoh et al., Journal of Luminescence, 2009).", "r²SCAN+U can choose the wrong magnetic order, or give one to a crystal that really has none."], "caution": "The crystal's structure or ground state is in some doubt; see the notes after the results.", "structure": {"cell": {"a": 6.733, "c": 24.96}, "sites": [["Cs", "3a", 0, 0, 0], ["Li", "6c", 0, 0, 0.1717], ["Ce", "3b", 0, 0, 0.5], ["Cl", "18f", 0.0012, 0.3503, 0.442]], "relaxed_in": "r²SCAN+U (U = 1 eV on Ce)", "starting_structure": "a calculated one from the Alexandria database"}, "values": {"curie_temperature_K": null}, "ground_state": {"method": "r²SCAN+U", "program": "dft", "energy_above_hull_meV_per_atom": 41, "magnetic_order": "ferromagnetic", "kind_of_order_is_decided_in_this_method": false}, "notes_on_the_results": {"notes": ["Because of the f moments of Ce, none of the figures below is given as a value.", "They are fitted to E = −Σ J e·e over pairs of unit vectors, so a positive J favours parallel spins. There are 2 couplings, out to 9.2 Å, which take in those of longer bonds. Of the couplings, 1 is too small to tell from none, and taken as none. The fit misses the energies by 0.00 meV per spin, where those energies span 0.02 meV per spin. The spins are Ce 1.0 μB, by the orders' net moments. Spin–orbit coupling is left out, and the functional describes the f moments of Ce badly, so what follows may be far from the truth.", "No coupling reaches 0.01 meV, so its spins are as good as free, and there are no values.", "The remaining notes are on the crystal's structure and ground state.", "The magnetic order is undecided, since the lowest states are too close to rank with confidence."]}, "run_times": {"this_property": ["r²SCAN+U single point, 8 runs (spin-polarised): from 25 s (20 atoms, 18 k-points) to 1.9 min (40 atoms, 12 k-points) on 16 vCPUs (Intel Xeon), summing to 8.0 min.", "r²SCAN+U single point, 2 runs (20 atoms, 16 k-points, spin-polarised): 66 to 75 s each on 4 vCPUs (Intel Xeon).", "Together these used 2.3 vCPU-hours."]}}